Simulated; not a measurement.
{"fragment": "Mo(CH3)Cl2", "formula": "MoCH3Cl2", "face": "Mo(110)", "about": "Part of a network of reactions for the thermal atomic layer deposition of Mo on itself. The slab was cut from the crystal at rev-vdW-DF2's lattice (a = 3.149 Å), and is 6.7 Å thick, with its lowest 50% of atoms held. In rev-vdW-DF2's tests of this slab with Cl, CO and an adatom, a finer k-mesh than the energies' moved an energy of adsorption by up to 0.03 eV (1.5%), a wider cell (where the site was the same) by 0.02 eV (0.8%), and more held layers by 0.02 eV (0.9%), where the percentages are of those energies' mean size. ", "method": "Plane-wave PAW DFT. rev-vdW-DF2 made the structures and vibrations, from starts that learned potentials proposed, and r²SCAN+rVV10, optB88-vdW and RPBE are single points on those structures. optB88-vdW is close kin to rev-vdW-DF2, so their agreement shows little, and RPBE has no dispersion, so it binds large fragments too weakly. A star marks what is adsorbed. Each fragment is alone in its cell on a clean face, where a film that grows is crowded and rough. Energies are electronic, with no zero-point energy unless they say so. The slab is Mo64, with its lowest 32 atoms held, in a cell of 1.12 nm² by 22.5 Å, with a dipole correction. Its k-mesh is 2×2 shifted for structures and 3×3 for energies, which are extrapolated from a Gaussian smearing of 0.2 eV. Each energy had a search for lower electronic states. rev-vdW-DF2's also tested for a magnet, and the other methods have spin only where it found one. Free molecules and solids were relaxed in rev-vdW-DF2 too, in cells and meshes of their own, and each method has one cutoff for them and the slab. Atoms count as bonded within 1.22 times the sum of their covalent radii plus 0.1 Å, and hollows of different stacking aren't told apart. Wavenumbers are with the slab held still, so by the reduced mass the stretch of a bond to one of its atoms is too low, by up to about half where that atom is much the lighter.", "search": "The learned potential PET-MAD relaxed 112 starts, which were made by docking it at random sites. It then tried 64 changes to the lowest. Another learned potential relaxed 144 more starts. DFT relaxed 5 of the proposed structures.", "known_errors": ["Against 9 binding energies of H, O and small molecules on Ru, Rh and Ir, derived from measurements, the mean absolute error was 0.33 eV (29% of the mean size) in rev-vdW-DF2, 0.49 (43%) in r²SCAN+rVV10, 0.33 (29%) in optB88-vdW and 0.29 (25%) in RPBE. In rev-vdW-DF2, all of them were too strong. RPBE's error is mostly that of NH₃ and two alkanes, which it binds too weakly or not at all. In rev-vdW-DF2, 7 differences between them of over 0.2 eV (0.61 on average) were 25% off, and 100% had the right sign. So rev-vdW-DF2 missed our pass mark (0.2 eV and 25%, with differences under 50% off and 85% right in sign). Trends between faces are barely tested. No measured case had a halogen, a precursor or a large ligand, or was on Mo or a compound.", "In all 26 whole reactions that were checked against tabulated enthalpies (of metal halides, carbonyls and RuO₄), all four methods put the way from the gaseous precursor to the film too far uphill, by a mean 1.6 to 1.9 eV a molecule (47% to 57% of the mean size). Their spread doesn't show this error, and how it's shared among the steps is unknown.", "A random 75 early fragments were searched again, about three times as hard and from another seed. In rev-vdW-DF2 that found a state over 0.1 eV lower (3% of a mean formation energy) in 6 of them, by at most 0.8 eV. The larger ones among them had had about 50 to 65 starts on PET-MAD, where later ones have 112."], "first_starts_that_became_something_else_on_PET-MAD": {"Mo(CH3)Cl* + Cl*": 55, "MoCl2* + CH3*": 13, "Mo(CH3)* + 2 Cl*": 4, "Mo(CH2)Cl* + Cl* + H*": 1}, "formation_energy_eV": {"reaction": "Mo(solid) + CH4(g) + 2 HCl(g) → Mo(CH3)Cl2* + 1.5 H2(g)", "rev-vdW-DF2": -2.36, "r²SCAN+rVV10": -2.68, "optB88-vdW": -2.46, "RPBE": -0.84, "range": "1.84 eV, 88% of their mean size (0.32 eV without RPBE)", "signs": "agree"}, "in_rev-vdW-DF2": {"bonded": "Mo to 3 Mo; C to 2 Mo; H to 1 Mo; Cl to 2 Mo; Cl to 3 Mo", "bonds_to_the_slab_Å": {"Mo1–Mo(s)": [2.4, 2.51, 2.65], "C2–Mo(s)": [2.32, 2.5], "H4–Mo(s)": [2.09], "Cl6–Mo(s)": [2.58, 2.63], "Cl7–Mo(s)": [2.64, 2.68, 2.7]}, "own_bonds_Å": {"Mo1–C2": 2.65, "C2–H3": 1.12, "C2–H4": 1.14, "C2–H5": 1.1, "Mo1–Cl6": 2.46, "Mo1–Cl7": 2.56}, "bader_charge_e": -1.28, "bader_charges_e": {"Mo1": 0.45, "C2": -0.44, "H3": -0.02, "H4": -0.03, "H5": 0.01, "Cl6": -0.62, "Cl7": -0.63}, "work_function_eV": {"clean": 4.84, "with_it": 4.21}, "d_band_centre_of_the_bonded_atoms_when_clean_eV": -0.21, "largest_move_of_a_slab_atom_Å": 0.15, "wavenumbers_cm-1": "72 107 115 136 147 166 172 181 208 220 272 299 377 610 677 1228 1305 1396 2493 2738 2940", "poses_and_their_eV_above_it_on_the_structures_mesh": [["Mo to 3 Mo; C to 2 Mo; H to 1 Mo; Cl to 2 Mo; Cl to 3 Mo", 0.0], ["Mo to 3 Mo; C to 1 Mo; Cl to 2 Mo; Cl to 3 Mo", 0.17]], "structure_Å": "Mo1 0.00 0.00 1.92; C2 -0.03 -2.65 2.07; H3 0.51 -2.07 2.87; H4 0.63 -3.59 2.14; H5 -1.01 -2.94 2.49; Cl6 2.44 0.09 2.22; Cl7 -2.55 0.18 2.11; Mo(s) -0.26 -1.50 0.07; Mo(s) -1.15 1.23 0.06; Mo(s) 1.49 1.24 0.12; Mo(s) 0.71 -3.97 0.09; Mo(s) 2.57 -1.38 0.04; Mo(s) -3.00 -1.39 0.03; Mo(s) -3.92 1.24 0.06"}, "doubts": ["Some of these results are doubtful; see the notes after them."], "notes_on_the_results": {"doubts": ["In DFT 2 of its 5 starts didn't stay whole, and the lowest of those became Mo(CH3)Cl* + Cl*, so this minimum may be a high and short-lived one, whose energy is no guide to how strongly the face binds it."]}, "run_times": ["a search for a fragment's poses with the learned potential PET-MAD (71 atoms): 358 s on 16 vCPUs (Intel Xeon).", "relaxations with a learned potential, and not DFT (71 atoms): 29 s on one shared H100.", "rev-vdW-DF2 relaxation of a slab, 6 runs (64 to 71 atoms): 29 to 460 s each on 16 vCPUs (AMD EPYC, Intel Xeon).", "rev-vdW-DF2 single point on a slab, with a search for lower electronic states, 3 runs (64 to 71 atoms): 19 to 587 s each on 16 vCPUs (AMD EPYC, Intel Xeon).", "r²SCAN+rVV10 single point on a slab, with a search for lower electronic states, 2 runs (64 to 71 atoms): 123 to 128 s each on 16 vCPUs (AMD EPYC).", "optB88-vdW single point on a slab, with a search for lower electronic states, 2 runs (64 to 71 atoms): 37 to 70 s each on 16 vCPUs (AMD EPYC).", "RPBE single point on a slab, with a search for lower electronic states, 2 runs (64 to 71 atoms): 32 to 49 s each on 16 vCPUs (AMD EPYC).", "rev-vdW-DF2 force constants of an adsorbate by finite differences in the DFT code, 2 runs (71 atoms): 395 to 649 s each on 16 vCPUs (Intel Xeon)."]}